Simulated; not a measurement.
{"material": "amorphous SiO₂/largely crystalline HfO₂ with an oxide layer of Nb, at 10.9×10¹⁴ cations/cm²", "family": "thinner and thicker dipole layers between amorphous silica and largely crystalline hafnia", "design": {"dopant": "Nb", "codopant": null, "share": 50, "cations": 12}, "added_cations_1e14_per_cm2": {"Nb": 10.88}, "method": "Learned potentials made this structure. NEP89 quenched the two films, and PET-MAD relaxed them, and then, with every mass set to 25 u, melted the middle of the stack at 5000 K, held it at 3200 K for 4.5 ps, cooled it to 1400 K in 9 ps and then to 100 K, and relaxed it. r²SCAN at 500 eV (PAW, Γ point, dipole correction) then relaxed it for up to 12 steps, towards 0.12 eV/Å. Atoms tagged 0 stayed where the potentials put them, and those tagged 2 moved as one body. The undoped stacks' and crystalline oxides' values were calculated beforehand in the DFT code, with the same PAW files. A threshold shift is the vacuum step of a blank, which is the same stack with a layer of HfO₂, less this stack's. The blank's layer has as many cations as this one. What HSE06 adds to the blank is taken from a blank with eight. No cell was tested for whether bonds still join the silica to the hafnia.", "check_against_measurements": "At this dose the method failed its check. With La, Al and Y, mean shifts from the blank were 0.37 V off, where predicting no shift gives 0.29, though the three came out in the measured order. From the stack with no layer, which wasn't the check's zero, they were 0.20 V off. The measured values were interpolated or scaled from other doses, and the other elements and quantities are unchecked at this one. No measured shift was compared for Nb.", "limits": "There is no silicon channel, gate metal or fixed charge, and the layer was put at the interface by hand. The potentials have no explicit long-range electrostatics. PET-MAD's energies favour large dipoles more than r²SCAN's do, so it probably exaggerates differences between layers. The slab's free faces can set its gap. The melt's height is fixed by an assumed volume for each oxide, which the added thickness mostly repeats.", "note": "This is one small glass. Its step scatters from glass to glass by 0.6 to 1.2 V, depending on the layer, so only the mean of many is a prediction. A state's shares are as the DFT code divides it among the atoms, and another division would give other shares.", "zero_of_the_shifts": "The blank only adds HfO₂ to HfO₂, which should shift nothing, yet its vacuum step lies 0.41 ± 0.05 V from that of the stack with no layer, for an unknown cause. So the zero of these shifts is unsure by about that much, and those from the blank were mostly more negative than the measured ones.", "threshold_shift_of_all_cells_V": {"mean": -0.447, "standard_error": 0.063, "cells": 127, "mean_from_the_stack_with_no_layer": -0.03}, "r2SCAN": {"vacuum_step_hafnia_less_silica_eV": -1.197, "slab_gap_eV": 2.976, "highest_filled_state_shares": {"O": 0.95, "Si": 0.0, "Hf": 0.05, "Nb": 0.0}, "lowest_empty_state_shares": {"O": 0.32, "Si": 0.0, "Hf": 0.01, "Nb": 0.66}, "threshold_shift_V": 0.186, "largest_force_left_eV_per_angstrom": 0.084, "dopants": {"Nb": {"effective_coordination_number": 4.98, "oxygen_bond_angstrom": 1.934, "share_of_its_oxygens_on_Si": 0.17, "share_of_its_oxygens_on_Hf": 0.28}}, "Si_O_Si_bridges": 45, "oxygens_on_one_Si": 6, "O_O_bonds": 0}, "structure_from_the_learned_potentials": {"cell_angstrom": [10.5, 10.5, 31.0], "elements": "O O Si O O O O O O Si Si O Si Si Si O O O Si O O O Si O O O Si Si O O Si O O O Si O Si O O Si O O O O O Si O Si O Si Si O O Si Si Si O O O O O Si O O O O Si Si O O O O Hf O O Hf Hf O O Hf O O O Hf O O O O O O O O O Hf O O O Hf Hf O O Hf O Hf O O Hf O Hf O Hf O O O Hf O Hf Hf O O O O O Hf Hf O Hf Hf Hf Hf O O O O O O Hf O O O O Hf O O Nb O O Nb O O O O O O O O Nb O O O O O Nb O O Nb O O Nb O O Nb Nb Nb O O O Nb O O O Nb O O O Nb", "tags": "011110111000001011111011111000010110111000100010011000110110111011010101211221211111222112112222112221111222212121111222221121121111112211222222111111111111111111111111111111111111111111", "positions_angstrom": [[4.499, 5.243, 7.878], [2.05, 2.709, 9.541], [3.95, 4.842, 11.943], [9.14, 7.813, 16.274], [2.01, 9.073, 11.471], [5.368, 9.921, 7.708], [5.147, 5.092, 13.013], [9.069, 0.079, 9.337], [6.054, 6.84, 9.194], [0.792, 3.009, 8.529], [7.914, 2.068, 6.254], [8.447, 5.785, 8.388], [2.76, 0.124, 5.514], [0.438, 2.083, 5.744], [7.654, 6.784, 9.357], [2.792, 8.955, 5.101], [0.83, 10.486, 13.49], [8.285, 8.188, 8.855], [9.295, 7.104, 11.799], [9.529, 8.599, 11.162], [8.976, 10.025, 14.693], [0.823, 3.657, 5.359], [3.394, 8.687, 10.668], [6.063, 1.353, 9.668], [7.058, 9.404, 10.705], [8.241, 1.7, 11.162], [2.267, 2.629, 11.16], [3.788, 9.513, 7.902], [1.086, 4.467, 7.81], [6.609, 2.054, 5.249], [2.963, 7.455, 5.932], [3.504, 7.244, 9.893], [4.731, 3.863, 5.624], [3.578, 3.282, 11.816], [4.592, 6.148, 9.28], [4.02, 1.155, 5.096], [1.007, 5.06, 12.359], [6.137, 3.504, 18.076], [4.65, 8.842, 11.684], [8.201, 5.135, 6.931], [9.337, 1.757, 5.501], [6.716, 5.608, 6.362], [0.177, 0.707, 11.104], [8.079, 3.522, 6.959], [2.84, 0.066, 7.133], [6.01, 0.874, 8.124], [8.064, 6.484, 10.908], [5.057, 2.26, 5.782], [9.622, 5.495, 6.161], [9.503, 1.361, 10.234], [6.619, 1.716, 11.154], [3.342, 8.028, 7.409], [1.396, 0.926, 5.054], [5.08, 5.308, 6.349], [1.358, 0.003, 11.952], [6.269, 3.913, 13.176], [7.493, 1.018, 7.445], [2.492, 1.135, 11.737], [2.559, 5.596, 12.39], [1.676, 6.366, 5.948], [4.543, 5.095, 10.472], [6.076, 9.547, 11.989], [9.946, 2.687, 9.403], [4.261, 6.503, 5.551], [3.483, 9.756, 9.461], [7.77, 4.402, 13.602], [0.707, 5.04, 6.298], [8.524, 9.245, 10.034], [0.707, 1.94, 7.326], [1.025, 3.56, 11.721], [5.08, 1.998, 7.395], [5.949, 0.653, 12.179], [9.052, 4.668, 24.407], [5.507, 7.458, 22.084], [7.248, 10.147, 20.329], [3.8, 2.081, 25.512], [7.3, 2.082, 25.514], [5.68, 2.234, 21.865], [5.549, 6.03, 25.887], [2.217, 9.102, 20.569], [2.111, 10.235, 22.3], [9.05, 7.381, 21.807], [1.839, 7.46, 21.685], [8.929, 8.93, 20.468], [0.296, 8.804, 24.131], [9.053, 3.226, 25.936], [3.8, 8.803, 24.128], [3.861, 10.389, 20.421], [4.209, 6.454, 17.53], [3.804, 6.082, 23.929], [5.539, 4.862, 22.176], [0.46, 2.885, 15.66], [7.294, 8.802, 24.129], [9.045, 9.916, 24.414], [7.298, 6.084, 23.929], [9.046, 0.782, 25.887], [2.117, 4.921, 22.198], [0.237, 6.229, 21.854], [5.548, 9.92, 24.417], [7.305, 3.553, 24.121], [2.049, 3.223, 25.93], [0.313, 0.985, 21.841], [1.14, 6.885, 17.287], [5.79, 3.568, 20.275], [8.991, 4.893, 22.323], [0.301, 6.084, 23.927], [5.553, 4.67, 24.406], [5.549, 0.785, 25.893], [0.297, 7.327, 25.517], [8.978, 10.13, 22.265], [3.799, 7.328, 25.517], [9.002, 3.22, 18.468], [9.044, 8.472, 25.941], [5.583, 10.238, 22.33], [9.118, 3.545, 20.671], [6.767, 0.862, 17.439], [7.199, 6.216, 21.755], [0.299, 2.08, 25.511], [2.048, 6.028, 25.883], [3.803, 3.552, 24.119], [2.048, 0.781, 25.884], [0.296, 0.833, 23.928], [9.104, 9.871, 18.496], [7.347, 1.016, 21.853], [7.295, 7.327, 25.518], [9.408, 2.057, 14.06], [1.882, 3.655, 20.44], [2.048, 9.915, 24.412], [5.507, 9.023, 20.708], [3.809, 6.24, 21.567], [0.151, 4.896, 20.386], [9.057, 2.166, 22.156], [3.837, 2.949, 20.302], [2.028, 2.219, 21.978], [3.806, 0.833, 23.93], [2.048, 8.471, 25.94], [3.832, 1.305, 21.848], [0.288, 9.891, 20.562], [7.296, 0.833, 23.931], [0.301, 3.553, 24.117], [5.546, 8.474, 25.946], [2.052, 4.667, 24.406], [9.049, 6.03, 25.885], [5.551, 3.228, 25.932], [2.072, 2.895, 16.661], [6.309, 3.184, 11.734], [5.686, 2.959, 14.358], [0.08, 0.84, 15.035], [2.691, 5.555, 19.755], [1.864, 1.475, 18.062], [9.379, 1.22, 16.721], [0.107, 6.165, 11.586], [3.875, 7.846, 20.232], [4.18, 0.329, 17.683], [0.545, 9.772, 16.388], [5.174, 5.615, 19.912], [8.402, 1.106, 18.208], [9.925, 7.608, 19.241], [6.782, 8.879, 13.264], [7.165, 6.129, 17.618], [8.942, 7.252, 13.379], [5.592, 8.732, 18.414], [5.221, 9.568, 16.59], [1.794, 9.123, 18.531], [7.53, 4.806, 20.222], [2.46, 5.708, 17.805], [7.058, 7.579, 20.118], [2.493, 4.739, 16.178], [2.396, 10.381, 17.229], [5.489, 0.511, 15.319], [2.043, 1.071, 15.601], [7.837, 4.3, 17.489], [9.326, 3.889, 14.619], [8.086, 8.479, 14.628], [3.581, 8.989, 16.1], [9.169, 4.934, 16.187], [0.203, 4.842, 13.768], [5.754, 6.819, 18.57], [1.692, 3.896, 18.303], [4.012, 2.719, 16.497], [7.503, 2.172, 20.079], [10.345, 8.302, 17.547], [6.596, 8.435, 15.858], [0.246, 2.307, 20.26], [7.543, 3.124, 16.016], [5.728, 2.2, 16.088]]}, "structure_after_r2SCAN": {"cell_angstrom": [10.5, 10.5, 31.0], "elements": "O O Si O O O O O O Si Si O Si Si Si O O O Si O O O Si O O O Si Si O O Si O O O Si O Si O O Si O O O O O Si O Si O Si Si O O Si Si Si O O O O O Si O O O O Si Si O O O O Hf O O Hf Hf O O Hf O O O Hf O O O O O O O O O Hf O O O Hf Hf O O Hf O Hf O O Hf O Hf O Hf O O O Hf O Hf Hf O O O O O Hf Hf O Hf Hf Hf Hf O O O O O O Hf O O O O Hf O O Nb O O Nb O O O O O O O O Nb O O O O O Nb O O Nb O O Nb O O Nb Nb Nb O O O Nb O O O Nb O O O Nb", "tags": "011110111000001011111011111000010110111000100010011000110110111011010101211221211111222112112222112221111222212121111222221121121111112211222222111111111111111111111111111111111111111111", "positions_angstrom": [[4.499, 5.243, 7.878], [2.079, 2.675, 9.499], [4.013, 4.755, 11.958], [9.263, 7.532, 16.15], [2.069, 8.994, 11.455], [5.368, 9.921, 7.708], [5.196, 4.97, 13.056], [9.15, 0.035, 9.307], [6.059, 6.844, 9.188], [0.792, 3.009, 8.529], [7.914, 2.068, 6.254], [8.447, 5.785, 8.388], [2.76, 0.124, 5.514], [0.438, 2.083, 5.744], [7.656, 6.784, 9.342], [2.792, 8.955, 5.101], [0.9, 10.362, 13.428], [8.283, 8.179, 8.817], [9.386, 7.005, 11.717], [9.654, 8.49, 11.065], [9.071, 9.825, 14.657], [0.823, 3.657, 5.359], [3.448, 8.628, 10.65], [6.072, 1.307, 9.683], [7.182, 9.359, 10.741], [8.278, 1.615, 11.148], [2.328, 2.556, 11.109], [3.788, 9.513, 7.902], [1.086, 4.467, 7.81], [6.609, 2.054, 5.249], [2.963, 7.455, 5.932], [3.507, 7.193, 9.868], [4.731, 3.863, 5.624], [3.654, 3.203, 11.74], [4.617, 6.116, 9.289], [4.02, 1.155, 5.096], [1.051, 4.937, 12.36], [6.329, 3.116, 17.978], [4.732, 8.759, 11.633], [8.201, 5.135, 6.931], [9.337, 1.757, 5.501], [6.716, 5.608, 6.362], [0.228, 0.657, 11.087], [8.079, 3.522, 6.959], [2.84, 0.066, 7.133], [6.01, 0.874, 8.124], [8.102, 6.445, 10.874], [5.057, 2.26, 5.782], [9.622, 5.495, 6.161], [9.549, 1.313, 10.223], [6.658, 1.627, 11.168], [3.342, 8.028, 7.409], [1.396, 0.926, 5.054], [5.08, 5.308, 6.349], [1.419, -0.071, 11.896], [6.329, 3.805, 13.227], [7.493, 1.018, 7.445], [2.554, 1.056, 11.676], [2.605, 5.47, 12.423], [1.676, 6.366, 5.948], [4.628, 5.099, 10.514], [6.154, 9.454, 11.99], [9.968, 2.667, 9.424], [4.261, 6.503, 5.551], [3.508, 9.722, 9.466], [7.832, 4.278, 13.662], [0.707, 5.04, 6.298], [8.613, 9.196, 10.004], [0.707, 1.94, 7.326], [1.086, 3.447, 11.71], [5.08, 1.998, 7.395], [6.006, 0.556, 12.196], [9.206, 4.234, 24.302], [5.656, 7.035, 21.981], [7.394, 9.734, 20.224], [3.955, 1.647, 25.408], [7.455, 1.648, 25.41], [5.836, 1.814, 21.754], [5.704, 5.596, 25.783], [2.369, 8.689, 20.456], [2.267, 9.809, 22.194], [9.211, 6.954, 21.674], [1.99, 7.037, 21.551], [9.075, 8.512, 20.355], [0.451, 8.37, 24.026], [9.207, 2.791, 25.832], [3.954, 8.369, 24.024], [4.008, 9.974, 20.336], [4.319, 6.069, 17.443], [3.958, 5.648, 23.824], [5.724, 4.425, 22.056], [0.601, 2.595, 15.548], [7.449, 8.368, 24.025], [9.199, 9.482, 24.31], [7.452, 5.649, 23.824], [9.2, 0.348, 25.782], [2.278, 4.495, 22.084], [0.4, 5.808, 21.761], [5.702, 9.486, 24.313], [7.459, 3.119, 24.016], [2.204, 2.789, 25.826], [0.468, 0.557, 21.744], [1.286, 6.55, 17.133], [5.933, 3.16, 20.182], [9.131, 4.475, 22.214], [0.455, 5.65, 23.823], [5.707, 4.236, 24.301], [5.703, 0.351, 25.789], [0.451, 6.893, 25.413], [9.125, 9.696, 22.157], [3.953, 6.894, 25.412], [9.186, 2.836, 18.431], [9.198, 8.037, 25.837], [5.74, 9.824, 22.232], [9.285, 3.128, 20.595], [6.91, 0.5, 17.387], [7.351, 5.798, 21.638], [0.453, 1.646, 25.406], [2.202, 5.594, 25.779], [3.957, 3.118, 24.014], [2.203, 0.347, 25.78], [0.45, 0.399, 23.823], [9.276, 9.531, 18.415], [7.5, 0.589, 21.761], [7.449, 6.893, 25.414], [9.464, 1.854, 14.015], [2.035, 3.233, 20.316], [2.202, 9.481, 24.308], [5.655, 8.616, 20.619], [3.958, 5.819, 21.44], [0.31, 4.482, 20.297], [9.209, 1.735, 22.073], [3.995, 2.545, 20.188], [2.183, 1.797, 21.863], [3.96, 0.399, 23.825], [2.202, 8.036, 25.835], [3.985, 0.888, 21.758], [0.442, 9.463, 20.474], [7.45, 0.399, 23.826], [0.455, 3.119, 24.012], [5.7, 8.04, 25.842], [2.206, 4.233, 24.301], [9.203, 5.596, 25.781], [5.705, 2.793, 25.827], [2.222, 2.54, 16.579], [6.362, 3.084, 11.784], [5.765, 2.845, 14.415], [0.161, 0.608, 15.013], [2.842, 5.145, 19.642], [2.013, 1.134, 17.99], [9.53, 0.931, 16.683], [0.173, 6.029, 11.54], [4.04, 7.43, 20.112], [4.304, -0.048, 17.709], [0.678, 9.468, 16.301], [5.32, 5.206, 19.817], [8.536, 0.748, 18.17], [10.055, 7.224, 19.093], [6.826, 8.748, 13.261], [7.259, 5.78, 17.516], [9.037, 7.133, 13.296], [5.726, 8.364, 18.33], [5.363, 9.329, 16.529], [1.934, 8.752, 18.42], [7.706, 4.405, 20.06], [2.566, 5.34, 17.692], [7.196, 7.167, 20.021], [2.65, 4.373, 16.071], [2.539, 10.036, 17.138], [5.624, 0.309, 15.3], [2.182, 0.763, 15.539], [8.056, 4.0, 17.508], [9.401, 3.647, 14.611], [8.171, 8.284, 14.569], [3.726, 8.764, 15.964], [9.399, 4.609, 16.263], [0.23, 4.681, 13.75], [5.854, 6.464, 18.477], [1.778, 3.555, 18.19], [4.166, 2.374, 16.585], [7.667, 1.761, 19.992], [10.497, 7.961, 17.413], [6.718, 8.161, 15.83], [0.392, 1.88, 20.172], [7.747, 2.864, 15.981], [5.9, 1.992, 16.088]]}, "run_times": ["melt and quench of 2 cells with the learned potential PET-MAD, 64 runs (186 atoms): 3,165 to 6,610 s each on 4 vCPUs (AMD EPYC, Intel Xeon).", "r²SCAN relaxation, 128 runs (186 atoms): 113 to 1,153 s each on 16 vCPUs (AMD EPYC, Intel Xeon).", "HSE06 single point, 4 runs (186 atoms): 591 to 1,228 s each on 16 vCPUs (AMD EPYC, Intel Xeon)."]}